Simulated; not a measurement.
{"material": "amorphous Lu₀.₆Y₀.₄O₁.₅ on GaN", "family": "amorphous insulators on GaN and silicon carbide", "design": {"channel": "GaN", "host": "Lu", "guest": "Y", "share": 0.4, "nitrogen": 0}, "what": "one cell of amorphous Lu₀.₆Y₀.₄O₁.₅", "formula": "Lu24Y16O60", "method": "Quenched from the melt with the learned potential PET-MAD, which also gave the vibrations, and relaxed with its cell in r²SCAN (our DFT code). The gap with vibrations is from one snapshot, so its difference from the gap at rest is noisy. A gap is at Γ. It passes over one filled level for every 20 anions, and up to as many empty ones that are spread over fewer than ten atoms. The optical permittivity is from r²SCAN in VASP.", "check_against_measurements": {"summary": "Barriers for holes were compared with 18 photoemission values from three groups, mostly of simple oxides on GaN. A change of insulator within one group's values was 0.63 eV off, against 1.03 eV for predicting no change, but among the metal oxides alone it was hardly better than predicting no change. Barriers for electrons failed the same check (1.6 eV off, no better than no change), and oxynitrides, the interface's own dipole and the other properties are unchecked.", "properties": {"barrier for holes": {"bar": "missed, with an error in a change of 0.63 eV, where 0.5 was allowed and predicting no change gives 1.03", "least_change_taken_as_resolved": "0.65 eV"}}, "failed": {"barrier for electrons": "an error in a change of 1.63 eV, against a bar of 0.50 and 1.60 for predicting no change"}}, "known_limit": "Against 12 measured cases on GaN and SiC, ten of this method's conduction edges were within about 0.8 eV, as often high as low. MgO's was about 3 eV too low, and that of an oxide of Al and Ti 1.5 eV too high. So a change in the barrier for electrons between insulators was no better than predicting none.", "caveats": ["By our own rule, a cell is partly crystallised if its cations' strongest Bragg peak is over half a perfect crystal's. Glassy ones have 0.15 to 0.4 of it, and some lie between.", "The hybrid's gaps of these glasses can miss those of real films by about 2 eV either way. Silica's is 9.9 eV against a measured 8.9 (Afanas'ev and Stesmans, 2000), and MgO's barriers on GaN are 2.3 eV for holes and 0.1 for electrons, against a measured 1.2 and 2.8 (Supardan and colleagues, 2019)."], "quench_ps": 14.1, "partly_crystallised": false, "density_g_cm3": 7.653, "optical_permittivity_zz": 3.809, "gap_ev": {"r2scan": 3.884, "hse06": 4.987, "dielectric_dependent_pbe0": 5.834, "dielectric_dependent_pbe0_with_vibrations": 5.599}, "cations": {"Lu": {"anions_around": 5.958, "median_bond_angstrom": 2.218}, "Y": {"anions_around": 6.5, "median_bond_angstrom": 2.31}}, "largest_force_left_ev_angstrom": 0.061, "structure_from_learned_potential": {"lattice_angstrom": [[11.29, 0.0, 0.0], [0.0, 11.29, 0.0], [0.0, 0.0, 11.29]], "sites_fractional": [["Lu", 0.9577, 0.5041, 0.1374], ["O", 0.0756, 0.6405, 0.5738], ["O", 0.8621, 0.4821, 0.9794], ["Y", 0.9104, 0.8247, 0.1385], ["Lu", 0.9356, 0.3621, 0.8467], ["Lu", 0.7055, 0.3606, 0.0576], ["Y", 0.8015, 0.2812, 0.5781], ["Lu", 0.8157, 0.4391, 0.3666], ["O", 0.7971, 0.7616, 0.9605], ["O", 0.2644, 0.767, 0.0158], ["O", 0.3075, 0.0289, 0.0279], ["Lu", 0.41, 0.8794, 0.1185], ["O", 0.579, 0.8282, 0.4646], ["Y", 0.6082, 0.6413, 0.135], ["O", 0.1318, 0.4914, 0.0576], ["Y", 0.1795, 0.4831, 0.6856], ["Lu", 0.214, 0.1953, 0.9154], ["O", 0.5354, 0.7748, 0.0028], ["Lu", 0.1222, 0.6293, 0.9137], ["Y", 0.7414, 0.589, 0.8643], ["O", 0.1907, 0.155, 0.5676], ["O", 0.2115, 0.3913, 0.5205], ["Y", 0.3495, 0.2487, 0.6276], ["O", 0.3408, 0.2909, 0.0278], ["Y", 0.1596, 0.8035, 0.6658], ["Lu", 0.1629, 0.9152, 0.9386], ["O", 0.1254, 0.3007, 0.7815], ["O", 0.9498, 0.4038, 0.5142], ["Y", 0.5449, 0.4742, 0.6104], ["Lu", 0.4464, 0.4047, 0.9077], ["Lu", 0.2772, 0.0333, 0.4471], ["O", 0.0457, 0.7915, 0.8525], ["Y", 0.0496, 0.687, 0.3827], ["O", 0.7566, 0.4966, 0.1972], ["Lu", 0.9368, 0.0964, 0.0213], ["Lu", 0.0459, 0.1212, 0.6944], ["O", 0.9502, 0.1628, 0.5298], ["Lu", 0.3272, 0.4958, 0.4224], ["O", 0.0547, 0.9479, 0.0954], ["O", 0.8609, 0.6326, 0.426], ["Lu", 0.755, 0.7959, 0.3827], ["O", 0.5531, 0.002, 0.1329], ["O", 0.6412, 0.1896, 0.6388], ["O", 0.3187, 0.9323, 0.279], ["O", 0.4197, 0.0596, 0.5832], ["Y", 0.8661, 0.8626, 0.7775], ["Lu", 0.2015, 0.3403, 0.1616], ["O", 0.2436, 0.6514, 0.7731], ["O", 0.7106, 0.4619, 0.5185], ["O", 0.8099, 0.0061, 0.1381], ["O", 0.3807, 0.4183, 0.7261], ["O", 0.096, 0.0646, 0.3597], ["Y", 0.6042, 0.7626, 0.6475], ["O", 0.2395, 0.9479, 0.7716], ["O", 0.2396, 0.6464, 0.3454], ["Lu", 0.6083, 0.0342, 0.5299], ["Lu", 0.4823, 0.1466, 0.0207], ["O", 0.7725, 0.2559, 0.3621], ["O", 0.8822, 0.2082, 0.7451], ["O", 0.9423, 0.841, 0.3394], ["O", 0.8155, 0.0025, 0.8994], ["O", 0.0244, 0.6708, 0.1783], ["O", 0.6942, 0.9318, 0.6795], ["O", 0.6039, 0.508, 0.992], ["O", 0.5905, 0.2751, 0.9213], ["O", 0.5625, 0.0271, 0.8947], ["Lu", 0.4183, 0.9985, 0.7629], ["O", 0.4507, 0.3539, 0.4816], ["Lu", 0.4163, 0.6905, 0.8685], ["Lu", 0.6937, 0.1055, 0.263], ["O", 0.4513, 0.8188, 0.736], ["Lu", 0.6762, 0.915, 0.0102], ["O", 0.3709, 0.1797, 0.8121], ["Lu", 0.9493, 0.9947, 0.4531], ["O", 0.4436, 0.7087, 0.2191], ["O", 0.536, 0.1086, 0.3709], ["O", 0.354, 0.5492, 0.9798], ["Y", 0.3929, 0.7724, 0.4023], ["O", 0.2743, 0.2033, 0.2917], ["O", 0.0231, 0.5281, 0.7895], ["Y", 0.4596, 0.2684, 0.3072], ["O", 0.762, 0.9896, 0.4116], ["O", 0.5622, 0.5996, 0.7665], ["O", 0.5891, 0.2464, 0.162], ["O", 0.0316, 0.3887, 0.2701], ["Y", 0.278, 0.6139, 0.1503], ["O", 0.1059, 0.1963, 0.084], ["O", 0.7248, 0.7761, 0.2049], ["Lu", 0.8945, 0.5613, 0.6102], ["O", 0.2471, 0.8577, 0.5039], ["O", 0.8355, 0.2474, 0.9814], ["Lu", 0.1829, 0.0521, 0.1937], ["O", 0.4483, 0.6115, 0.5122], ["O", 0.7902, 0.6979, 0.6998], ["O", 0.0663, 0.0736, 0.88], ["Y", 0.7064, 0.1469, 0.8197], ["O", 0.9957, 0.9323, 0.6322], ["O", 0.7989, 0.4389, 0.7395], ["Y", 0.0782, 0.2719, 0.4336], ["O", 0.3458, 0.4421, 0.2448]]}, "structure_after_r2scan": {"lattice_angstrom": [[10.859, 0.033, -0.341], [0.033, 11.495, -0.046], [-0.341, -0.046, 11.452]], "sites_fractional": [["Lu", 0.9676, 0.513, 0.141], ["O", 0.0861, 0.6357, 0.5763], ["O", 0.9076, 0.5151, 0.9627], ["Y", 0.9171, 0.8282, 0.1449], ["Lu", 0.9254, 0.3621, 0.8342], ["Lu", 0.7097, 0.3492, 0.0663], ["Y", 0.7906, 0.2761, 0.5637], ["Lu", 0.8246, 0.4402, 0.3629], ["O", 0.805, 0.7715, 0.9533], ["O", 0.2685, 0.7704, 0.0162], ["O", 0.3069, 0.0305, 0.033], ["Lu", 0.4133, 0.8812, 0.1254], ["O", 0.5776, 0.8281, 0.4669], ["Y", 0.5975, 0.6346, 0.1213], ["O", 0.1469, 0.4972, 0.0587], ["Y", 0.1748, 0.472, 0.6842], ["Lu", 0.2113, 0.1987, 0.9128], ["O", 0.5354, 0.7823, 0.003], ["Lu", 0.0776, 0.6191, 0.9069], ["Y", 0.7468, 0.5983, 0.8628], ["O", 0.1942, 0.1533, 0.5688], ["O", 0.2227, 0.3853, 0.5233], ["Y", 0.3708, 0.2431, 0.6268], ["O", 0.3428, 0.2987, 0.023], ["Y", 0.1768, 0.7919, 0.6758], ["Lu", 0.1583, 0.9161, 0.9365], ["O", 0.1153, 0.3049, 0.7844], ["O", 0.9528, 0.3991, 0.52], ["Y", 0.5662, 0.4718, 0.6305], ["Lu", 0.4543, 0.4116, 0.9154], ["Lu", 0.267, 0.0219, 0.4511], ["O", 0.0435, 0.7895, 0.8388], ["Y", 0.0652, 0.6996, 0.3956], ["O", 0.771, 0.4926, 0.1884], ["Lu", 0.9368, 0.1009, 0.0202], ["Lu", 0.0467, 0.1151, 0.6919], ["O", 0.9459, 0.1614, 0.524], ["Lu", 0.3371, 0.4934, 0.4314], ["O", 0.0577, 0.9514, 0.0918], ["O", 0.8661, 0.6334, 0.4199], ["Lu", 0.7519, 0.7893, 0.3758], ["O", 0.5592, 0.0032, 0.135], ["O", 0.6229, 0.1891, 0.6328], ["O", 0.3195, 0.9315, 0.2845], ["O", 0.4165, 0.0394, 0.5819], ["Y", 0.8566, 0.8684, 0.7719], ["Lu", 0.2115, 0.3432, 0.163], ["O", 0.2327, 0.6231, 0.7986], ["O", 0.7142, 0.4663, 0.5077], ["O", 0.8143, 0.0111, 0.1373], ["O", 0.3932, 0.4092, 0.7317], ["O", 0.0927, 0.0713, 0.3525], ["Y", 0.5759, 0.7557, 0.6478], ["O", 0.2234, 0.9572, 0.7687], ["O", 0.2481, 0.6414, 0.3464], ["Lu", 0.6044, 0.0223, 0.5279], ["Lu", 0.4796, 0.1451, 0.0214], ["O", 0.7605, 0.2636, 0.358], ["O", 0.8713, 0.2069, 0.7354], ["O", 0.941, 0.8419, 0.3395], ["O", 0.8113, 0.0092, 0.895], ["O", 0.0384, 0.6766, 0.1843], ["O", 0.6579, 0.9292, 0.6937], ["O", 0.6331, 0.4989, 0.9831], ["O", 0.5875, 0.2715, 0.9251], ["O", 0.5575, 0.0274, 0.8979], ["Lu", 0.4149, 0.9894, 0.7605], ["O", 0.4679, 0.3566, 0.4927], ["Lu", 0.4045, 0.6915, 0.8804], ["Lu", 0.6921, 0.0965, 0.2634], ["O", 0.3998, 0.8033, 0.7252], ["Lu", 0.6788, 0.9182, 0.0073], ["O", 0.3648, 0.1678, 0.8074], ["Lu", 0.954, 0.9924, 0.4526], ["O", 0.4511, 0.718, 0.2264], ["O", 0.5358, 0.1071, 0.3722], ["O", 0.4111, 0.5632, 0.0205], ["Y", 0.3897, 0.7717, 0.3989], ["O", 0.2827, 0.2101, 0.2914], ["O", 0.0023, 0.5229, 0.7622], ["Y", 0.4772, 0.2754, 0.3183], ["O", 0.7601, 0.9835, 0.413], ["O", 0.5535, 0.61, 0.7782], ["O", 0.5901, 0.2414, 0.1624], ["O", 0.0384, 0.3918, 0.2716], ["Y", 0.2785, 0.6195, 0.1524], ["O", 0.1098, 0.2009, 0.0825], ["O", 0.7257, 0.7703, 0.197], ["Lu", 0.885, 0.5626, 0.6016], ["O", 0.2113, 0.8476, 0.4907], ["O", 0.8469, 0.2634, 0.9777], ["Lu", 0.1894, 0.0616, 0.193], ["O", 0.4588, 0.616, 0.5258], ["O", 0.7781, 0.7001, 0.6911], ["O", 0.0593, 0.0769, 0.8796], ["Y", 0.6945, 0.1491, 0.8129], ["O", 0.9832, 0.9362, 0.6326], ["O", 0.7642, 0.4401, 0.7354], ["Y", 0.0814, 0.2693, 0.4336], ["O", 0.3605, 0.444, 0.2551]]}, "run_times": ["r²SCAN and HSE06 on the channel's crystal in our DFT code (4 atoms): 11 s on 16 vCPUs (Intel Xeon).", "melt, quench and vibrations of the glass with PET-MAD, 6 runs (100 atoms): 1,246 to 2,812 s each on 4 vCPUs (AMD EPYC).", "r²SCAN relaxation of the glass in our DFT code, 6 runs (100 atoms): 221 to 1,727 s each on 16 vCPUs (AMD EPYC, Intel Xeon).", "levels of the glass in our DFT code, once with HSE06 and twice with dielectric-dependent PBE0, 6 runs (100 atoms): 574 to 1,264 s each on 16 vCPUs (Intel Xeon).", "melt and quench of the insulator on the channel with PET-MAD, 10 runs (277 atoms): 1,015 to 1,578 s each on 16 vCPUs (AMD EPYC).", "r²SCAN relaxation of the stack in our DFT code, 10 runs (367 atoms): 372 to 1,141 s each on 16 vCPUs (Intel Xeon)."]}